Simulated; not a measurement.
{"material": "ZrO2 with Sc on 6.25% of the cation sites, compensating vacancies on 1.56% of the O sites and uncompensated vacancies on 3.12% of the O sites, stress-free", "series": ["ZrO2 with 2 Sc on cation sites, 1 anion vacancy and n uncompensated anion vacancies, in a cell of 32 formula units, stress-free: the number n changes", "Fluorite oxides with 2 Sc on cation sites, 1 anion vacancy and 2 uncompensated anion vacancies, in a cell of 32 formula units, stress-free: the host changes", "ZrO2 with 2 X on cation sites, 1 anion vacancy and 2 uncompensated anion vacancies, in a cell of 32 formula units, stress-free: the element X changes"], "method": "Plane-wave PAW DFT in our DFT code, with static nuclei, in a neutral periodic cell of 32 formula units, Zr30Sc2O61. Structures were searched with the learned potential PET-MAD, which also proposed the steps, and relaxed on r²SCAN+rVV10's forces at the k-point (¼, ¼, ¼). Values in r²SCAN, PBEsol and LDA are each relaxed again in that functional, on its own lattice, and HSE06's are single points on the r²SCAN+rVV10 structures. Energies, gaps and charges are taken on four k-points that include Γ, after a search for lower electronic states, which also tries spin in the main method, and in the others if the gap is narrow. A gap is between the last filled and the first empty level there, a defect's included. The smooth cutoff is centred at 570 eV, or 510 eV in HSE06. The cell's edges are free and its angles held, but for the monoclinic phase's own. The polar phase's long axis is a, its polar and spacer layers alternate along b, and its polar axis is c. Space groups are those of the pure oxides. Each phase was tested for a plateau by relaxing its atoms further, towards 0.001 eV/Å, and then its cell if they moved, and any fall of over 0.5 meV per formula unit was kept. The cations are in one fixed quasi-random arrangement. Coordinations are Hoppe's effective ones, with their weighted bond lengths. PET-MAD tried each compensating vacancy or guest anion on each site in turn, separately in each stress-free phase. Uncompensated vacancies were put in one at a time, and r²SCAN+rVV10 tried each on every distinct site of each stress-free phase. The search for the tetragonal phase leans against forms in which Hf and Zr lose their eighth bond, and of two searches for a sevenfold phase, one that keeps it whole is preferred to one that half collapses. Two cells' levels are lined up by the mean electrostatic potential at their O atoms. There is no vibrational, surface or interface energy.", "known_errors": ["The checks against measurements give mean differences, for r²SCAN+rVV10 unless another method is named. Our marks were set beforehand. A value's is in brackets, and changes between compositions or stresses have to be within 50% of their size, with 80% going the right way.", "The polar phase's lattice constants, against measured ones of HfO2 with Ce, Y or Zr and of ZrO2: 0.6% off on 16 values (mark 1%). This met our marks.", "The HSE06 gap, against a film of Hf0.5Zr0.5O2: 6% too high on 1 value (mark 10%). This met our marks.", "The tetragonal phase's energy over the monoclinic's at 0 K, against the heats of that change in hot HfO2 and ZrO2: 28% too high on 2 values (mark 30%); the change is 98% off. This missed our marks.", "Whether the dopants with which one lab found a high remanent polarisation (Y, La, Sr, Ba, Nd, Sm and Er) favour polar over monoclinic HfO2, at 6.25%, more than those with a low one (Al, Ga, In, Mg, Co and Ni): 42 of 42 pairs go the right way. This met our marks. The order within either group wasn't tested.", "Which way HfO2's phases move with more Y, Sr, Ba, Mg or Ce, against experiment: 5 of 6 go the right way. This met our marks. The wrong one is Mg's.", "Other dopants weren't checked, nor the effects of vacancies or strain.", "VASP's r²SCAN+rVV10 differs by 6% on 23 energies (of 36 meV per formula unit on average).", "In undoped crystals, on 33 energies (of 47 meV per formula unit on average), the differences from the RPA are 6% for r²SCAN+rVV10, 33% for r²SCAN, 13% for PBEsol, 35% for LDA and 50% for HSE06.", "A doped cell's stress-free phases are searched twice, the second time harder. So a lower form may remain.", "Another quasi-random arrangement of the dopants changed 84 energies between phases by 24% on average, and 28 meV per formula unit at most."], "energy_over_the_polar_phase_meV_per_formula_unit": {"monoclinic (P2₁/c)": {"r²SCAN+rVV10": -26.7, "r²SCAN": -42.0, "PBEsol": -42.1, "LDA": -30.6, "HSE06": -54.0, "methods_agree_on_the_sign": "yes"}, "antipolar orthorhombic (Pbca)": {"r²SCAN+rVV10": -10.5, "r²SCAN": -6.3, "PBEsol": -8.9, "LDA": -11.7, "HSE06": -2.6, "methods_agree_on_the_sign": "yes"}, "tetragonal (P4₂/nmc)": {"r²SCAN+rVV10": -0.3, "r²SCAN": 5.4, "PBEsol": 1.4, "LDA": -16.3, "HSE06": 6.6, "methods_agree_on_the_sign": "no"}}, "lowest_of_these": {"r²SCAN+rVV10": "monoclinic", "r²SCAN": "monoclinic", "PBEsol": "monoclinic", "LDA": "monoclinic", "HSE06": "monoclinic"}, "changes": {"from": "ZrO2 with Sc on 6.25% of the cation sites and compensating vacancies on 1.56% of the O sites, stress-free", "the monoclinic (P2₁/c) phase's energy over the polar phase's, in meV per formula unit": {"r²SCAN+rVV10": 8.5, "r²SCAN": 8.8, "PBEsol": 10.2, "LDA": 8.8, "HSE06": 9.8, "methods_agree_on_the_sign": "yes"}, "the antipolar orthorhombic (Pbca) phase's energy over the polar phase's, in meV per formula unit": {"r²SCAN+rVV10": -0.4, "r²SCAN": 0.3, "PBEsol": -1.1, "LDA": -2.1, "HSE06": 1.5, "methods_agree_on_the_sign": "too close to tell"}, "the tetragonal (P4₂/nmc) phase's energy over the polar phase's, in meV per formula unit": {"r²SCAN+rVV10": -10.0, "r²SCAN": -10.4, "PBEsol": -8.6, "LDA": -7.4, "HSE06": -10.2, "methods_agree_on_the_sign": "yes"}, "the polar phase's gap, in eV": {"r²SCAN+rVV10": -2.43, "r²SCAN": -2.45, "PBEsol": -2.32, "LDA": -2.35, "HSE06": -2.97, "methods_agree_on_the_sign": "yes"}, "the polar phase's last filled and first empty levels, in eV": {"HSE06": [2.89, -0.08]}}, "phases": {"polar orthorhombic (Pca2₁)": {"search": "The last vacancy had 62 distinct sites, and r²SCAN+rVV10 refined 6.", "r²SCAN+rVV10": {"a_b_c_A": [5.259, 5.059, 5.079], "volume_per_cation_site_A3": 33.77, "by_element": {"Sc": {"coordination": 6.2, "bond_A": 2.136, "bader_charge_e": 2.11}, "Zr": {"coordination": 6.4, "bond_A": 2.139, "bader_charge_e": 2.6}, "O": {"coordination": 3.4, "bond_A": 2.139, "bader_charge_e": -1.35}}, "mean_anion_shifts_from_fluorite_A": {"tetragonal_along_a": 0.355, "polar_along_c": 0.276, "antipolar_along_c": 0.275}, "rms_shift_from_the_pure_phase_A": 0.08}, "r²SCAN": {"a_b_c_A": [5.273, 5.07, 5.093]}, "PBEsol": {"a_b_c_A": [5.244, 5.047, 5.065]}, "LDA": {"a_b_c_A": [5.2, 5.012, 5.025]}, "gap_eV": {"r²SCAN+rVV10": 1.36, "r²SCAN": 1.41, "PBEsol": 1.09, "LDA": 1.02, "HSE06": 1.95}, "lowest_sites_found": [{"what": "anion vacancy", "bonded_sites": ["Zr", "Zr", "Zr", "Zr"], "nearest_dopant_A": 4.0, "nearest_vacancy_A": 3.9}, {"what": "anion vacancy", "bonded_sites": ["Sc", "Zr", "Zr"], "nearest_dopant_A": 2.0, "nearest_vacancy_A": 3.9}, {"what": "anion vacancy", "bonded_sites": ["Zr", "Zr", "Zr", "Zr"], "nearest_dopant_A": 5.6, "nearest_vacancy_A": 4.2}]}, "monoclinic (P2₁/c)": {"search": "The last vacancy had 62 distinct sites, and r²SCAN+rVV10 refined 6.", "r²SCAN+rVV10": {"a_b_c_A": [5.297, 5.137, 5.203], "angles_deg": [90.0, 90.0, 99.1], "volume_per_cation_site_A3": 34.95, "by_element": {"Sc": {"coordination": 6.3, "bond_A": 2.128, "bader_charge_e": 2.11}, "Zr": {"coordination": 6.4, "bond_A": 2.137, "bader_charge_e": 2.6}, "O": {"coordination": 3.4, "bond_A": 2.137, "bader_charge_e": -1.35}}}, "r²SCAN": {"a_b_c_A": [5.324, 5.157, 5.203], "angles_deg": [90.0, 90.0, 99.3]}, "PBEsol": {"a_b_c_A": [5.29, 5.131, 5.189], "angles_deg": [90.0, 90.0, 99.5]}, "LDA": {"a_b_c_A": [5.24, 5.091, 5.156], "angles_deg": [90.0, 90.0, 99.4]}, "gap_eV": {"r²SCAN+rVV10": 0.88, "r²SCAN": 0.92, "PBEsol": 0.62, "LDA": 0.54, "HSE06": 1.39}, "last_filled_and_first_empty_levels'_shifts_from_the_polar_phase_eV": {"HSE06": [0.59, 0.03]}, "lowest_sites_found": [{"what": "anion vacancy", "bonded_sites": ["Zr", "Zr", "Zr", "Zr"], "nearest_dopant_A": 4.3, "nearest_vacancy_A": 4.1}, {"what": "anion vacancy", "bonded_sites": ["Sc", "Zr", "Zr"], "nearest_dopant_A": 2.0, "nearest_vacancy_A": 4.1}, {"what": "anion vacancy", "bonded_sites": ["Zr", "Zr", "Zr"], "nearest_dopant_A": 4.8, "nearest_vacancy_A": 4.3}]}, "antipolar orthorhombic (Pbca)": {"search": "The last vacancy had 62 distinct sites, and r²SCAN+rVV10 refined 6.", "r²SCAN+rVV10": {"a_b_c_A": [5.247, 5.032, 5.073], "volume_per_cation_site_A3": 33.48, "by_element": {"Sc": {"coordination": 5.9, "bond_A": 2.13, "bader_charge_e": 2.08}, "Zr": {"coordination": 6.5, "bond_A": 2.143, "bader_charge_e": 2.61}, "O": {"coordination": 3.4, "bond_A": 2.142, "bader_charge_e": -1.35}}}, "r²SCAN": {"a_b_c_A": [5.255, 5.046, 5.089]}, "PBEsol": {"a_b_c_A": [5.234, 5.021, 5.06]}, "LDA": {"a_b_c_A": [5.197, 4.985, 5.018]}, "gap_eV": {"r²SCAN+rVV10": 1.31, "r²SCAN": 1.37, "PBEsol": 1.05, "LDA": 0.99, "HSE06": 1.83}, "last_filled_and_first_empty_levels'_shifts_from_the_polar_phase_eV": {"HSE06": [-0.01, -0.13]}, "lowest_sites_found": [{"what": "anion vacancy", "bonded_sites": ["Sc", "Zr", "Zr", "Zr"], "nearest_dopant_A": 2.2, "nearest_vacancy_A": 4.2}, {"what": "anion vacancy", "bonded_sites": ["Sc", "Zr", "Zr"], "nearest_dopant_A": 2.0, "nearest_vacancy_A": 4.2}, {"what": "anion vacancy", "bonded_sites": ["Zr", "Zr", "Zr", "Zr"], "nearest_dopant_A": 5.7, "nearest_vacancy_A": 4.3}]}, "tetragonal (P4₂/nmc)": {"search": "The last vacancy had 62 distinct sites, and r²SCAN+rVV10 refined 6.", "r²SCAN+rVV10": {"a_b_c_A": [5.168, 5.075, 5.073], "volume_per_cation_site_A3": 33.26, "by_element": {"Sc": {"coordination": 6.3, "bond_A": 2.148, "bader_charge_e": 2.12}, "Zr": {"coordination": 6.5, "bond_A": 2.155, "bader_charge_e": 2.62}, "O": {"coordination": 3.4, "bond_A": 2.155, "bader_charge_e": -1.36}}, "rms_shift_from_the_pure_phase_A": 0.12, "share_of_Hf_and_Zr_with_eight_bonds_of_those_that_vacancies_allow": 1}, "r²SCAN": {"a_b_c_A": [5.192, 5.086, 5.085]}, "PBEsol": {"a_b_c_A": [5.148, 5.062, 5.061]}, "LDA": {"a_b_c_A": [5.087, 5.024, 5.022]}, "gap_eV": {"r²SCAN+rVV10": 1.3, "r²SCAN": 1.32, "PBEsol": 1.01, "LDA": 0.92, "HSE06": 1.92}, "last_filled_and_first_empty_levels'_shifts_from_the_polar_phase_eV": {"HSE06": [0.4, 0.37]}, "lowest_sites_found": [{"what": "anion vacancy", "bonded_sites": ["Sc", "Zr", "Zr", "Zr"], "nearest_dopant_A": 2.1, "nearest_vacancy_A": 3.6}, {"what": "anion vacancy", "bonded_sites": ["Zr", "Zr", "Zr", "Zr"], "nearest_dopant_A": 4.3, "nearest_vacancy_A": 3.6}, {"what": "anion vacancy", "bonded_sites": ["Zr", "Zr", "Zr", "Zr"], "nearest_dopant_A": 4.3, "nearest_vacancy_A": 4.4}]}, "non-polar orthorhombic (Pbcn)": {"not_found": "The Pbcn phase wasn't found with fewer vacancies, so there was no cell to put these in."}}, "r²SCAN+rVV10_structure_of_the_polar_phase": {"cell_A": [[10.517, 0.0, 0.0], [0.0, 10.117, 0.0], [0.0, 0.0, 10.157]], "fractional_positions": {"Sc": "0.0165 0.0063 0.0030; 0.2236 0.5276 0.2588", "Zr": "0.0163 0.0094 0.4989; 0.9874 0.2428 0.2445; 0.9838 0.2400 0.7510; 0.0190 0.5077 0.0010; 0.0147 0.5086 0.5007; 0.9832 0.7431 0.2474; 0.9841 0.7440 0.7523; 0.2326 0.0104 0.2478; 0.2336 0.0087 0.7501; 0.2601 0.2325 0.9826; 0.2631 0.2442 0.4997; 0.2335 0.5089 0.7483; 0.2630 0.7422 0.9986; 0.2650 0.7435 0.5016; 0.5173 0.0039 0.0090; 0.5137 0.0047 0.5014; 0.5036 0.2326 0.2642; 0.4847 0.2432 0.7498; 0.5127 0.5072 0.9977; 0.5120 0.5102 0.4975; 0.4814 0.7371 0.2488; 0.4844 0.7416 0.7491; 0.7411 0.0052 0.2514; 0.7332 0.0084 0.7503; 0.7671 0.2405 0.0002; 0.7691 0.2434 0.5014; 0.7326 0.5086 0.2464; 0.7341 0.5099 0.7492; 0.7679 0.7407 0.9973; 0.7655 0.7428 0.4997", "O": "0.1384 0.1463 0.1248; 0.1167 0.1462 0.3740; 0.1335 0.1449 0.6239; 0.1156 0.1427 0.8719; 0.0839 0.4053 0.1753; 0.1825 0.4102 0.4304; 0.0654 0.4095 0.6795; 0.1834 0.4092 0.9259; 0.1285 0.6523 0.1252; 0.1138 0.6480 0.3770; 0.1338 0.6443 0.6260; 0.1164 0.6434 0.8753; 0.0667 0.9129 0.1873; 0.1865 0.9137 0.4309; 0.0663 0.9101 0.6777; 0.1865 0.9112 0.9298; 0.3850 0.1321 0.1203; 0.3728 0.1062 0.3746; 0.3840 0.1042 0.6343; 0.4276 0.3425 0.4195; 0.3176 0.3425 0.6755; 0.4259 0.3372 0.9298; 0.3785 0.6009 0.1256; 0.3651 0.6087 0.3765; 0.3839 0.6061 0.6249; 0.3661 0.6075 0.8746; 0.3209 0.8463 0.1753; 0.4348 0.8374 0.4303; 0.3170 0.8396 0.6801; 0.4328 0.8451 0.9272; 0.6412 0.1429 0.1353; 0.6339 0.1443 0.6200; 0.6050 0.1390 0.8783; 0.5590 0.4055 0.1743; 0.6726 0.3957 0.4156; 0.5658 0.4102 0.6744; 0.6788 0.4053 0.9249; 0.6304 0.6420 0.1235; 0.6158 0.6420 0.3746; 0.6334 0.6431 0.6228; 0.6163 0.6438 0.8742; 0.5661 0.9101 0.1856; 0.6842 0.9160 0.4335; 0.5675 0.9085 0.6816; 0.6834 0.9105 0.9338; 0.8868 0.1068 0.1249; 0.8633 0.1102 0.3751; 0.8847 0.1056 0.6250; 0.8596 0.1108 0.8727; 0.8207 0.3442 0.1758; 0.9328 0.3435 0.4259; 0.8170 0.3430 0.6771; 0.9332 0.3407 0.9305; 0.8829 0.6029 0.1249; 0.8628 0.6054 0.3751; 0.8834 0.6087 0.6249; 0.8663 0.6035 0.8746; 0.8139 0.8349 0.1807; 0.9316 0.8427 0.4293; 0.8152 0.8407 0.6812; 0.9327 0.8389 0.9305"}}, "run_times": ["one phase's search with PET-MAD, and its r²SCAN+rVV10 relaxations in our DFT code, 10 runs (95 atoms): 505 to 3,113 s each on 4 vCPUs (AMD EPYC).", "r²SCAN+rVV10 single points in our DFT code with a vacancy on each distinct site, and relaxations with steps from PET-MAD, 8 runs (93 to 94 atoms): 1,753 to 3,490 s each on 8 vCPUs (AMD EPYC, Intel Xeon).", "tighter r²SCAN+rVV10 relaxations of the phases in our DFT code, 4 runs (93 atoms): 60 to 79 s each on 8 vCPUs (AMD EPYC, Intel Xeon).", "r²SCAN+rVV10 single points in our DFT code, with a search for lower electronic states and Bader charges (93 atoms): 5,258 s on 8 vCPUs (Intel Xeon).", "the phases, bands and saddle relaxed again in r²SCAN, in our DFT code, with steps from PET-MAD (93 atoms): 17,989 s on 8 vCPUs (Intel Xeon).", "tighter r²SCAN relaxations of the phases in our DFT code (93 atoms): 477 s on 8 vCPUs (Intel Xeon).", "r²SCAN single points in our DFT code, with a search for lower electronic states (93 atoms): 2,552 s on 8 vCPUs (Intel Xeon).", "the phases, bands and saddle relaxed again in PBEsol, in our DFT code, with steps from PET-MAD (93 atoms): 2,182 s on 8 vCPUs (AMD EPYC).", "tighter PBEsol relaxations of the phases in our DFT code (93 atoms): 291 s on 8 vCPUs (Intel Xeon).", "PBEsol single points in our DFT code, with a search for lower electronic states (93 atoms): 417 s on 8 vCPUs (Intel Xeon).", "the phases, bands and saddle relaxed again in LDA, in our DFT code, with steps from PET-MAD (93 atoms): 3,863 s on 8 vCPUs (Intel Xeon).", "tighter LDA relaxations of the phases in our DFT code (93 atoms): 193 s on 8 vCPUs (Intel Xeon).", "LDA single points in our DFT code, with a search for lower electronic states (93 atoms): 1,231 s on 8 vCPUs (Intel Xeon).", "HSE06 single points in our DFT code, with a search for lower electronic states (93 atoms): 13,859 s on 16 vCPUs (Intel Xeon 6975P-C)."]}